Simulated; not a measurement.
{"title": "Selective deposition: Ru(tmm)(CO)₃ [tricarbonyl(trimethylenemethane)ruthenium] on a layer of the inhibitor BuCN [pentanenitrile] on bare TiN(100)", "layer": {"each_molecule_binds_by": "BuCN → C₅H₈N* + ½ H₂", "molecules_in_the_full_cell": 5, "molecules_per_nm2": 2.8, "note": "The layer is taken as given here, whether or not it would form and last at a process's temperature."}, "notation": "A star marks what is bound to the surface, and an inhibitor's group is written as its formula in square brackets.", "series": [{"series": "Selective deposition: Ru(tmm)(CO)₃ [tricarbonyl(trimethylenemethane)ruthenium] on a layer of BuCN [pentanenitrile] on each surface", "what_changes": "the surface"}, {"series": "Selective deposition: each precursor on a layer of BuCN [pentanenitrile] on bare TiN(100)", "what_changes": "the precursor"}, {"series": "Selective deposition: Ru(tmm)(CO)₃ [tricarbonyl(trimethylenemethane)ruthenium] on a layer of each inhibitor on bare TiN(100)", "what_changes": "the inhibitor"}], "method": {"slab": "The slab was cut from the bulk crystal, with 4 atomic layers. The lowest 2 are held at the bulk's places. Its pattern was then repeated in a wider cell. Learned potentials proposed the layer's packing. For this record DFT relaxed all but the 80 held atoms of the slab's 230 (Ti₈₀C₂₅H₄₀N₈₅), in a periodic cell of 13.36 by 13.36 Å at 90° (1.78 nm²) that is 27.5 Å high. Those atoms and that height are the full layer's.", "dft": "Plane-wave PAW DFT, with a cutoff of 540 eV (around which the plane waves fade out), a 2×2 mesh of k-points shifted from Γ by 0.5 and 0.5 of a step, Gaussian smearing of 0.2 eV and a dipole correction. Each gas is one molecule in a box, at the same cutoff. Structures were converged on r²SCAN+rVV10's own forces, to 0.05 eV/Å, or at worst 0.1, unless a doubt says otherwise, by our optimiser, in which a learned potential only chooses the next point. Each energy is then a single point with a search for lower electronic states, magnetic ones included. The values in optB88-vdW and rev-vdW-DF2 are such single points on r²SCAN+rVV10's structures, and not those methods' own minima or saddles.", "search": "The structures were proposed by the potential PET-MAD (PET-MAD-S 1.6, learned from r²SCAN without spin), with D3(BJ) added. For binding, the whole precursor was dropped on the layer from up to 22 starts, and the lowest were briefly annealed with the layer. A reaction's own start counts as bound too, unless the potential's way in to it has a hump that would hinder it. A lower start behind such a hump is noted, or listed as a reaction if it binds by over 1.8 eV. Each search's energies count from the lowest, in DFT, of a few forms of the layer alone, among them any lower one that it had itself made. These reactions were searched, unless a note says otherwise: the sort that is fastest on the clean face and up to two others, at the roomiest places that the layer leaves, and the likeliest of a few sorts of attack on the inhibitor. For each, the precursor was lowered into the layer from up to 22 starts, held with its bonds half made, and annealed. The lowest structures were climbed to saddles, or scanned along those bonds. Where the top was low, the precursor was also drawn back out by stages, to look for a higher point on its way in. DFT then converged the best path's top and its products, but didn't follow the path between them. A saddle has a negative curvature in DFT along the reacting bonds, and may have soft unstable motions besides. Where none was reached, the top is a structure that springs held, without the springs' energy, which can lie above or below the true saddle. Where the way in has a top too, the values are for the one whose free energy at 500 K is estimated to be higher, and each rate takes whichever is higher by its own method and temperature. A second learned potential also annealed some of the best structures, and its structure is used where DFT found that clearly lower. A lower pose or path, or another reaction altogether, may exist.", "states": "All of these are r²SCAN+rVV10's, unless a key names another method. An atom's number is its place in the cell, and a bonded neighbour is any atom within about 1.3 times the sum of the covalent radii, which at a saddle can be a mere contact. Energies count from the surface before the step, with any arriving gas far away. The dipole is the whole cell's, and is positive where its positive end is on top. The room above a site is the mean distance to the inhibitors' nearest heavy atom from points 1.5, 3 and 4.5 Å above it, each counted up to 6 Å. Positions are those of the precursor and the atoms that hold it, with the vacuum along +z.", "rates": "Rates are by transition-state theory, from each named method's energies on r²SCAN+rVV10's structures, with a value for each temperature. The spread is the range of the methods' logarithms. rev-vdW-DF2 and optB88-vdW are close kin, so their agreement shows little. Gases are ideal, with their translation, rigid rotation, symmetry number and spin. Estimated vibrations come from a rule of ours, which turns a gas's rigid motions into soft vibrations and is fitted to calculated ones, so their prefactors are only typical ones. On 919 calculated states, most of them outside that fit, it misses the free energy's thermal part by 12% on average (about 13-fold in a rate at 280 °C), and by far more with bulky ligands, so it's shifted to match a like calculated state where there is one. For a bulky precursor that is bonded or reacting on an insulator's layer, that shift instead comes from fits of ours to how tightly its structure is held, made on about 4,000 calculated states. With each face left out in turn, they miss those states' thermal part by 5% on average (about threefold in a rate at 250 °C). They're less sure in the most crowded states, and at a top that is no saddle. On a conductor's layer the same fits are used, and are less sure, since they were made on insulators. They're corrected there by half of their mean miss on the clean face, for that precursor or else for others. Every site is taken to cover 0.2 nm², to match the calculated one, to ignore its neighbours and to trap each molecule that strikes it while it's empty. Desorption follows from that by detailed balance. “At once” marks a constant over kT/h, about 10¹³ s⁻¹, where this theory fails and no spread is given. A reaction's rate is how fast an unreacted site is converted for good, if that were its only reaction. A product can fall back until its by-product leaves, or until a further step uses it up, which is assumed to take a second. Only the time that a site spends unreacted is counted, so a rate can exceed that step's. The rate includes the wait for a molecule, so it can't exceed the collisions, and methods that all reach that limit may still differ on the barrier. Tunnelling, other conformers and a weakly bound molecule's free gliding are left out, so the spread isn't the whole error. These are single steps on an ideal face, and not rates of growth."}, "known_errors": ["A second check judged r²SCAN+rVV10's mean errors by pass marks that we fixed beforehand. Its measurements are mostly of small molecules, and its desorptions mostly of weakly bound ones, near 200 K. The 55 free-energy barriers to desorption from metals were 22% off, mostly too high, which passes, but is no better than guessing one value for all (rev-vdW-DF2 was 30% off, mostly too low, and misses). Without Au and Ag r²SCAN+rVV10's error is 32%, which would miss. The 31 on bare oxides and graphite were 18% off, which passes (rev-vdW-DF2 was 29% off, and misses). The 20 prefactors of desorption were 1.5 decades off, mostly too high, which only just passes, but is no better than guessing one value for all. The 16 free-energy barriers to a first reaction on metals were 26% off, mostly too low, which misses (rev-vdW-DF2 was 26% off, mostly too low, and misses). The 14 free-energy barriers to a layer's decomposition on metals were 51% off, mostly too high, which misses, and is no better than guessing one value for all (rev-vdW-DF2 was 50% off, and misses). The worst was four times too high, in a perfect layer that left its fragments no free site, and 3 more layers gave no value. The 10 chances that a precursor reacts at a collision were 4.2 decades off, too high in 8, which misses, and is no better than guessing one value for all (rev-vdW-DF2 was 4.0 decades off, too high in 8, and misses). About half of those references are our estimates from the dose that saturates a face, whereas the calculation is for its best site. The 12 chances that H₂ or CH₄ reacts at a collision with a metal were 1.6 decades off, too high in 12, which passes (rev-vdW-DF2 was 1.0 decades off, too high in 10, and passes). The 43 full layers' densities were 27% off, which misses. On metals the outcome was right for 42 of 43 molecules that react on heating, and 18 of 27 that leave whole, which misses. Another 5 of its slowest cases hadn't ended. No rate was checked for a precursor of Mo, Ru or Hf, on a native oxide, or for any precursor on a layer.", "The layer is one packing in a small periodic cell, on an ideal slab, and a missing molecule repeats in every cell. A real layer has a range of gaps, and boundaries and dirt, and can spread aside to make room. A co-reactant can also change it, as by hydrolysing a silane's remaining ligands. So these numbers don't say whether a real film grows. No barrier in a layer has been checked against a measurement.", "Forty cases on layers were searched again, from another seed and with twice the effort. In r²SCAN+rVV10, 76 bound states moved by 0.06 eV on average (5% of the binding), and three were lower by 0.2 to 0.9 eV. 126 reactions' tops moved by 0.15 eV (13% of their mean distance from the gas's level): 12 were lower by 0.2 to 1.3 eV, and 14 higher by 0.2 to 1.0. Both searches share their potentials and their rules for sites, and can miss the same path.", "Outside the rates, energies are electronic ones, extrapolated to no smearing, with no zero-point, thermal or entropy terms and no spin–orbit coupling. They hold for this slab and coverage, and the slab's size wasn't varied for this case.", "These are calculated steps on ideal slabs, and no forecast of whether or where a film grows, even where the methods agree. A rule that we built on such steps called 22 of 50 published cases of selective deposition rightly (44%), where always saying “no selectivity” gets 25."], "on_the_layer_with_one_molecule_missing": {"the_layer_alone": {"room_above_the_roomiest_site_Å": 4.6, "work_function_eV": 3.42, "dipole_e_Å": -0.89}, "binding": {"value": {"quantity": "adsorption energy of the whole precursor, which is negative where it binds", "eV": {"r²SCAN+rVV10": -1.39, "optB88-vdW": -1.26, "rev-vdW-DF2": -0.92}, "agreement": "The slab's 3 methods with dispersion agree on the sign, and span 0.47 eV, or 34% of r²SCAN+rVV10's value."}, "held_by": "bonding of its C to the face's Ti and bonding of its O to the face's Ti", "shortest_distances_Å": {"its O to the face's Ti": 2.15, "its C to the face's Ti": 2.16}, "height_of_its_Ru_above_the_undisturbed_layer's_highest_heavy_atom_Å": -1.5, "bader_charge_of_the_bound_molecule_e": -1.11}, "reactions": [{"sort": "scission of its Ru–CO bond", "equation": "Ru(tmm)(CO)₃ → Ru(tmm)(CO)₂* + CO*", "outcome": "Its products didn't keep their bonds as DFT relaxed them."}, {"sort": "an attack at a lone pair of the inhibitor's N", "equation": "[C₅H₈N]* + Ru(tmm)(CO)₃ → [C₅H₈N]Ru(tmm)(CO)₂* + CO"}], "not_searched": ["The clean face's reaction Ru(tmm)(CO)₃ → C₇H₅O₃Ru* + H*, by C–H scission, with the H going to the face's N wasn't searched here.", "The clean face's reaction Ru(tmm)(CO)₃ → RuC₇H₆O₃*, with new covalent bonds wasn't searched here."], "rates": {"celsius": [150, 250, 350], "gas_pressure_Pa": 10, "log10_collisions_with_a_site_per_second": [4.2, 4.2, 4.1], "the_whole_molecule": {"vibrations": "estimated", "entropy_of_adsorption_J_per_mol_K_at_250_C_and_1_bar": -210, "desorption": {"log10_prefactor_per_second_at_250_C": 18.9, "arrhenius_activation_energy_eV_at_250_C": {"r²SCAN+rVV10": 1.31, "rev-vdW-DF2": 0.84, "optB88-vdW": 1.18}, "log10_rate_constant_per_second": {"r²SCAN+rVV10": [3.2, 6.2, 8.3], "rev-vdW-DF2": [8.9, 10.8, 12.1], "optB88-vdW": [4.8, 7.5, 9.3], "spread": [5.7, 4.6, 3.8]}}, "log10_share_of_sites_taken_if_it_did_not_react": {"r²SCAN+rVV10": [0.0, -2.1, -4.1], "rev-vdW-DF2": [-4.7, -6.7, -8.0], "optB88-vdW": [-0.7, -3.3, -5.2], "spread": [4.7, 4.6, 3.9]}}, "reactions": [{"equation": "[C₅H₈N]* + Ru(tmm)(CO)₃ → [C₅H₈N]Ru(tmm)(CO)₂* + CO, where the inhibitor's group is in square brackets", "vibrations": "estimated", "over_its_transition_state_from_the_bound_molecule": {"log10_prefactor_per_second_at_250_C": 13.6, "arrhenius_activation_energy_eV_at_250_C": {"r²SCAN+rVV10": 2.39, "rev-vdW-DF2": 2.04, "optB88-vdW": 2.04}, "log10_rate_constant_per_second": {"r²SCAN+rVV10": [-14.8, -9.4, -5.7], "rev-vdW-DF2": [-10.6, -6.0, -2.8], "optB88-vdW": [-10.7, -6.0, -2.9], "spread": [4.2, 3.4, 2.9]}}, "log10_reverse_rate_constant_per_second": {"r²SCAN+rVV10": [8.3, 9.1, 9.6], "rev-vdW-DF2": [8.6, 9.3, 9.8], "optB88-vdW": [8.5, 9.2, 9.7], "spread": [0.3, 0.2, 0.2]}, "log10_chance_that_a_colliding_molecule_reacts_before_it_leaves": {"r²SCAN+rVV10": [-18.0, -15.6, -13.9], "rev-vdW-DF2": [-19.5, -16.8, -15.0], "optB88-vdW": [-15.5, -13.6, -12.2], "spread": [4.0, 3.2, 2.8]}, "log10_rate_per_site_per_second": {"r²SCAN+rVV10": [-14.8, -11.5, -9.8], "rev-vdW-DF2": [-15.3, -12.7, -10.8], "optB88-vdW": [-11.4, -9.4, -8.1], "spread": [3.9, 3.3, 2.7]}}]}}, "run_times": ["annealing of the layer with the learned potential PET-MAD and D3(BJ), 2 runs (216 to 230 atoms): 654 to 663 s each on 16 vCPUs (AMD EPYC).", "search for the precursor's poses on the layer with the learned potential PET-MAD and D3(BJ), 2 runs (233 to 247 atoms): 1,037 to 1,218 s each on 16 vCPUs (AMD EPYC).", "search for the precursor's reaction in the layer with the learned potential PET-MAD and D3(BJ), 4 runs (233 to 247 atoms): 2,879 to 4,757 s each on 16 vCPUs (AMD EPYC).", "r²SCAN+rVV10 relaxation of a molecule in the DFT code, with the learned potential PET-MAD choosing the steps, 2 runs (2 to 17 atoms): 14 to 42 s each on 8 vCPUs (AMD EPYC).", "r²SCAN+rVV10 single point of a molecule in the DFT code, with a search for lower electronic states, 2 runs (2 to 17 atoms): 18 to 45 s each on 8 vCPUs (AMD EPYC).", "r²SCAN+rVV10 relaxation, with the learned potential PET-MAD choosing the steps, 15 runs (216 to 247 atoms): 234 to 2,176 s each on 16 vCPUs (AMD EPYC, Intel Xeon).", "anneals by molecular dynamics, and relaxations with a learned potential, and not DFT, 7 runs (233 to 247 atoms): 124 to 215 s each on one shared H100.", "r²SCAN+rVV10 single point, with a search for lower electronic states, 16 runs (216 to 247 atoms): 1,226 to 4,832 s each on 16 vCPUs (AMD EPYC, Intel Xeon).", "r²SCAN+rVV10 search for a saddle in the DFT code, with the learned potential PET-MAD choosing the steps, 7 runs (233 to 247 atoms): 729 to 3,369 s each on 16 vCPUs (AMD EPYC, Intel Xeon).", "rev-vdW-DF2 single point, with a search for lower electronic states, 16 runs (216 to 247 atoms): 365 to 3,512 s each on 16 vCPUs (AMD EPYC, Intel Xeon).", "optB88-vdW single point, with a search for lower electronic states, 16 runs (216 to 247 atoms): 573 to 2,443 s each on 16 vCPUs (AMD EPYC, Intel Xeon).", "rev-vdW-DF2 single point of a molecule in the DFT code, with a search for lower electronic states, 2 runs (2 to 17 atoms): 12 to 36 s each on 8 vCPUs (AMD EPYC).", "optB88-vdW single point of a molecule in the DFT code, with a search for lower electronic states, 2 runs (2 to 17 atoms): 10 to 38 s each on 8 vCPUs (AMD EPYC)."]}